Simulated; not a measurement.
{"formula": "LaTiRh", "space_group": "P4/nmm", "property": "relaxed structure and formation energy", "method": {"name": "r²SCAN", "program": "dft", "known_error": "On alloys and other crystals with few anions or none in our tests, it missed measured formation enthalpies by 0.05 eV per atom and volumes by 1.5% on average. Its competing phases and elements may have used any of our builds. Put on one zero, their energies agreed within 0.13 meV per atom in nine of ten, but about one magnetic run in fifty ended in another state."}, "notes": ["The hull is built from a list of measured and predicted phases of these elements, in the same method. Most of those were relaxed by a learned potential and then loosely by DFT, which in a few left the potential's cell as it was.", "In our tests the cohesive energies of 22 transition metals missed by 0.4 eV per atom on average, and a compound carries its elements' errors in proportion.", "The states at the Fermi level are averaged over about 0.1 eV.", "The formation energy is relative to double hcp La, ω-Ti (lower in r²SCAN than its usual form) and fcc Rh.", "Our list of phases has no other structure of this formula, so none was compared."], "values": {"formation_energy_eV_per_atom": -0.584, "energy_above_hull_meV_per_atom": 57, "cohesive_energy_eV_per_atom": 5.27, "band_gap_eV": 0.0, "states_at_fermi_level_per_eV_per_atom": 1.1, "unenhanced_sommerfeld_coefficient_mJ_per_K2_per_mol_of_atoms": 2.58, "density_g_per_cm3": 7.24, "volume_Å3_per_atom": 22.15, "magnetic_order": "none", "dimensions_of_bonding": 3, "is_polar": false, "nearest_neighbours_Å": {"Ti–Rh": 2.55, "La–Rh": 2.92}, "neighbours": {"La": "5 Rh (1 at 2.92 and 4 at 3.41 Å), 4 Ti at 3.33 Å and 4 La at 3.59 Å", "Ti": "4 Rh at 2.55 Å, 4 Ti at 3.18 Å and 4 La at 3.33 Å", "Rh": "4 Ti at 2.55 Å and 5 La (1 at 2.92 and 4 at 3.41 Å)"}, "shortest_distances_of_other_pairs_Å": {"Rh–Rh": 3.99}, "lowest_mixture_of_other_formulas": [{"formula": "Ti2Rh", "space_group": "I4/mmm", "share_of_atoms": 0.5, "formation_energy_eV_per_atom": -0.667, "structure_is_from": "the Materials Project"}, {"formula": "La7Rh3", "space_group": "P6_3mc", "share_of_atoms": 0.278, "formation_energy_eV_per_atom": -0.572, "structure_is_from": "the Materials Project"}, {"formula": "La5Rh3", "space_group": "P-1", "share_of_atoms": 0.222, "formation_energy_eV_per_atom": -0.67, "structure_is_from": "Alexandria"}], "energy_above_that_mixture_meV_per_atom": 57}, "structure": {"origin_choice": 2, "cell": {"a": 4.49, "c": 6.59}, "sites": [["La", "2c", 0.25, 0.25, 0.3729], ["Ti", "2a", 0.75, 0.25, 0], ["Rh", "2c", 0.25, 0.25, 0.8162]], "relaxed_in": "r²SCAN", "before_relaxation": {"source": "a guess, made by putting other elements into a known structure and scaling its cell", "space_group": "P4/nmm", "origin_choice": 2, "cell": {"a": 4.521, "c": 6.533}, "sites": [["La", "2c", 0.25, 0.25, 0.3784], ["Ti", "2a", 0.75, 0.25, 0], ["Rh", "2c", 0.25, 0.25, 0.8051]]}}, "notes_on_the_results": {"notes": ["DFT reaches this structure both by itself and after a learned potential has taken the relaxation's first steps. No distortion of lower symmetry was looked for, except any that an order of spins or orbitals brings, so the crystal may be unstable against one.", "No lower state came from starting with parallel or opposed spins."]}, "run_times": {"relaxation_and_ground_state": ["The learned potential PET-MAD, first guess at the structure, which DFT may not use (6 atoms): 10 s on 4 vCPUs (AMD EPYC).", "r²SCAN single point, 17 runs: from 8 s (6 atoms, 64 k-points, spin-polarised) to 49 s (12 atoms, 128 k-points, spin-polarised, light settings) on 4 vCPUs (AMD EPYC), summing to 5.6 min.", "r²SCAN single point (12 atoms, 128 k-points, spin-polarised, light settings): 23 s on 16 vCPUs (AMD EPYC).", "r²SCAN relaxation, 3 runs (6 atoms): from 10 s (100 k-points, 5 steps) to 19 s (294 k-points, 7 steps) on 4 vCPUs (AMD EPYC), summing to 41 s.", "r²SCAN single point with band energies (6 atoms, 360 k-points, bands at 160 k-points): 17 s on 4 vCPUs (AMD EPYC).", "Together these used 33 vCPU-minutes."]}}